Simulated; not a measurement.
{"formula": "C10H8N2O5", "space_group": "Ima2", "property": "Bader charges", "method": {"name": "r²SCAN+rVV10, with Bader's analysis of the density", "program": "our DFT code", "known_error": "In our tests on over 100 crystals, our DFT code's and VASP's mean charges of an element differed by 0.01 e in the median, and by about 0.3 e at most, in perchlorates, where our DFT code's match a calculation with all the electrons."}, "notes": ["Sites are numbered by element in the order of the structure's list, and are given only where an element's atoms differ by 0.05 e or more.", "A Bader charge is not an oxidation state: in a salt it's usually smaller, and in an alloy it also counts how the atoms share the space.", "Our own script averages the atoms' charges, and gives any maximum of the density on a bond between two like atoms of a non-metal or metalloid to those atoms."], "caution": "The crystal's structure or ground state is in some doubt; see the notes after the results.", "values": {"mean_charges_e": {"C": 0.61, "H": 0.36, "O": -1.25, "N": -1.36}, "charges_of_unlike_sites_e": {"C1": 0.96, "C2": 0.94, "C3": 0.63, "C4": 0.95, "C5": -0.02, "C6": 1.6, "C7": 0.01, "C8": 0.02, "C9": 0.5, "C10": 0.49, "H1": 0.11, "H2": 0.66, "H3": 0.2, "H4": 0.55, "H5": 0.56, "H6": 0.14, "H7": 0.19, "H8": 0.5}, "mean_basin_volumes_Å3": {"C": 8.7, "H": 3.7, "O": 17.5, "N": 14.8}}, "structure": {"cell": {"a": 5.959, "b": 9.065, "c": 17.509}, "sites": [["C", "4b", 0.25, 0.039, 0], ["C", "4b", 0.25, 0.1361, 0.0693], ["C", "4b", 0.25, 0.1694, 0.9535], ["C", "4b", 0.25, 0.2327, 0.518], ["C", "4b", 0.25, 0.5579, 0.2407], ["C", "4b", 0.25, 0.5735, 0.8444], ["C", "4b", 0.25, 0.6092, 0.166], ["C", "4b", 0.25, 0.6567, 0.3014], ["C", "4b", 0.25, 0.6937, 0.786], ["C", "4b", 0.25, 0.7403, 0.6537], ["H", "4b", 0.25, 0.0595, 0.7523], ["H", "4b", 0.25, 0.207, 0.3634], ["H", "4b", 0.25, 0.5336, 0.1179], ["H", "4b", 0.25, 0.5302, 0.9584], ["H", "4b", 0.25, 0.5355, 0.7], ["H", "4b", 0.25, 0.617, 0.3598], ["H", "4b", 0.25, 0.6899, 0.5973], ["H", "4b", 0.25, 0.7198, 0.9339], ["O", "4b", 0.25, 0.0565, 0.3208], ["O", "4b", 0.25, 0.0971, 0.5277], ["O", "4b", 0.25, 0.1194, 0.1392], ["O", "4b", 0.25, 0.1854, 0.8793], ["O", "4b", 0.25, 0.596, 0.488], ["N", "4b", 0.25, 0.6124, 0.917], ["N", "4b", 0.25, 0.6477, 0.713]], "relaxed_in": "r²SCAN+rVV10", "starting_structure": "a measured one from the Crystallography Open Database"}, "ground_state": {"method": "r²SCAN+rVV10", "program": "our DFT code", "energy_above_hull_meV_per_atom": 262, "magnetic_order": "none"}, "notes_on_the_results": {"notes": ["The remaining notes are on the crystal's structure and ground state.", "Its volume ends 6% smaller than in the measured structure from which it began. The calculation leaves out thermal and zero-point expansion.", "In our tests on crystals of molecules, so narrow a gap in r²SCAN+rVV10 was typically 25 to 40% narrower than HSE06's, which may itself be too narrow."]}, "run_times": {"this_property": ["Our DFT code, r²SCAN+rVV10 single point with Bader charges (50 atoms, 96 k-points): 32 s on 16 vCPUs (AMD EPYC)."]}}